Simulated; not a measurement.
{"formula": "TeO2", "space_group": "P2_12_12_1", "property": "point defect", "of": {"defect": "O vacancy", "site": ["O", "4a", 0.2252, 0.3572, 0.5397]}, "method": {"name": "DD-RSH-CAM supercell at one k-point, with the atoms held where r²SCAN left them after a search in PBEsol, and corrected for its size", "program": "VASP 6.6.1, with our DFT code for the band gap and the permittivities, and pydefect 0.10.1 for the correction", "known_error": "Seven anion vacancies' levels were 0.2 eV from measured ones on average."}, "notes": ["VASP then ran DD-RSH-CAM on seven of the defect's structures and on the perfect cell, with the atoms held. Those are the states that were stable in r²SCAN or might become so, and the hybrid hasn't tested any other charge. The valence-band top is the perfect cell's highest level, moved by r²SCAN's step from its k-point to the true top, and the gap of 5.2 eV is DD-RSH-CAM's by our DFT code. These values leave out spin–orbit coupling, which narrows the ground state's gap by 0.13 eV. DD-RSH-CAM's share of exact exchange falls from 100% at short range to 22% at long range, which is the inverse of the crystal's electronic permittivity, and is half way between at 0.4 Å.", "The study in r²SCAN has these doubts. A charge more negative than −2 would be unusual for this defect, and isn't counted. Its last electrons may be trapped on the host's atoms beside it. Whether a charge more negative than 0 is stable isn't known, since that turns on an energy that this method can't give. The hybrid ran only on its structures, so a level beside a charge of −4 isn't settled here either.", "Only the nearest neighbours are listed, so longer bonds may be left out.", "In our tests on nine oxides of Zn, Cd or main-group metals, DD-RSH-CAM's gap was always wider than the measured one, by 0.7 eV on average. So this gap may be too wide, and levels may lie nearer one edge or both than is given.", "The remaining notes are on the crystal's structure and ground state.", "The gap in r²SCAN is typically 20 to 30% too narrow, by our tests.", "With spin–orbit coupling a gap in r²SCAN is usually too narrow, so it needn't be nearer the real one than the gap without."], "caution": "Some of these results are doubtful; see the notes after them.", "values": {"host_band_gap_eV": 5.17, "stable_charges": [2, 0], "further_charges_may_be_stable": true, "transition_levels": [{"charges": "+2/0", "above_valence_band_eV": 2.53, "below_conduction_band_eV": 2.65}]}, "structure": {"cell": {"a": 4.433, "b": 4.882, "c": 8.785}, "sites": [["Te", "4a", 0.1184, 0.0321, 0.3975], ["O", "4a", 0.1712, 0.2464, 0.2246], ["O", "4a", 0.2252, 0.3572, 0.5397]], "relaxed_in": "r²SCAN", "starting_structure": "a measured one from the Crystallography Open Database"}, "ground_state": {"method": "r²SCAN", "program": "our DFT code", "energy_above_hull_meV_per_atom": 0, "magnetic_order": "none"}, "notes_on_the_results": {"notes": ["Charges from +2 to −4 were calculated, in a supercell of 48 atoms whose images lie 9.8 Å apart. There, at one mean-value k-point, away from Γ, VASP relaxed 23 defect structures with PBEsol, and then, with r²SCAN, the best at each charge that the defect held. A relaxation stops, often at its first step in the second functional, once it is predicted to gain under 4 meV more in the first or 8 meV in the second, and that gain is counted. One that runs out of steps may have up to 50 meV left. The size correction (after Kumagai and Oba) uses a static permittivity of 11 to 22 by axis. Of two sites it is on the one that is lowest at a charge of +2, by 0.20 eV in PBEsol. Its other charges were started only there, and on another site its levels may differ.", "As the Fermi level rises through the gap, the defect's charge seems to go from +2 to 0, then −4. (+2/0) lies 2.53 eV above the valence-band top and 2.65 eV below the conduction-band bottom. It takes more than one electron at once (negative U), and there the charge +1 lies 0.13 eV higher. (0/−4) isn't settled, and came out 4.06 eV above the valence-band top and 1.11 eV below the conduction-band bottom. It takes more than one electron at once (negative U), and there the charge −1 lies 0.21 eV higher, −2 lies 0.23 eV higher and −3 lies 0.53 eV higher.", "Counting from the valence-band top, the study from r²SCAN's energies, in HSE06's gap of 4.2 eV, has (+2/0) at 1.94 eV; (0/−4) at 3.35 eV. That puts (+2/0) 2.30 eV and (0/−4) 0.89 eV below HSE06's conduction-band bottom. Not all of that study's levels are settled.", "At a charge of +2, one Te atom nearby moves 1.0 Å away from the site, and then has 3 O at 1.82 to 2.12 Å. At a charge of 0, its 2 nearest Te (at first 1.91 to 2.07 Å away) move by up to 0.3 Å inwards. At a charge of −4, one Te atom nearby moves 1.4 Å towards the site, and then has 2 O at 2.34 to 2.82 Å and 1 Te at 2.75 Å.", "At a charge of −2, DD-RSH-CAM leaves a force of 1.2 eV/Å, net of any in the perfect cell, on an atom of a localised state that misses being stable by 0.23 eV, so that state might gain up to some tenths of an eV by relaxing.", "At a charge of −4 at least one starting structure didn't settle, or rearranged the whole cell, and is left out."]}, "run_times": {"this_property": ["Our DFT code, r²SCAN DFPT permittivity and Born charges with their ground state (12 atoms, 48 k-points, further k-points of its own for the field's response): 16 s on 16 vCPUs (AMD EPYC).", "Our DFT code, RPA@r²SCAN dielectric matrix at one q-point with its ground state (12 atoms, 4 k-points, 793 empty bands, 150 eV screening cutoff): 25 s on 16 vCPUs (AMD EPYC).", "Our DFT code, DD-RSH-CAM single point (12 atoms, 32 k-points): 30 s on 16 vCPUs (AMD EPYC).", "Our DFT code, DD-RSH-CAM's screened stand-in single point with band energies (12 atoms, 32 k-points, bands at 4 k-points): 52 s on 16 vCPUs (AMD EPYC).", "Our DFT code, r²SCAN single point (12 atoms, 48 k-points): 8 s on 4 vCPUs (AMD EPYC).", "Our DFT code, HSE06 single point with band energies (12 atoms, 32 k-points, bands at 4 k-points): 43 s on 16 vCPUs (AMD EPYC).", "Our DFT code, r²SCAN single point with band energies (12 atoms, 108 k-points, bands at 4 k-points): 9 s on 4 vCPUs (AMD EPYC).", "Our DFT code, r²SCAN DFPT Γ-point phonons, permittivity and Born charges with their ground state (12 atoms, 48 k-points, further k-points of its own for the field's response): 21 s on 16 vCPUs (AMD EPYC).", "pydefect, finite-size charge corrections, 30 runs: 2 to 3 s each on 4 vCPUs, summing to 65 s.", "Its runs, timed or not, include those on the perfect crystal, and the semilocal search for the defect's structures."]}}